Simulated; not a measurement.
{"formula": "FrK2Br3", "space_group": "P-3m1", "property": "band gap", "method": {"name": "HSE06, without phonons or spin–orbit coupling, but for the values that name the coupling", "program": "dft"}, "notes": ["The change that spin–orbit coupling makes to the gap is from HSE06 made self-consistent with it.", "The remaining notes are on the crystal's structure and ground state.", "Rough estimates, from structures that learned potentials relaxed, put some other structures of this formula higher, and DFT didn't calculate them.", "Nearly all the compounds of Fr from which the hull is built are copies of like elements' compounds, so a missing competing phase is likelier than usual."], "structure": {"cell": {"a": 4.764, "c": 12.02}, "sites": [["Fr", "1a", 0, 0, 0], ["K", "2d", "1/3", "2/3", 0.3485], ["Br", "1b", 0, 0, 0.5], ["Br", "2d", "1/3", "2/3", 0.8023]], "relaxed_in": "r²SCAN+rVV10", "starting_structure": "a guess, made by putting other elements into another crystal's structure, with its cell estimated from like compounds, by learned potentials and a fit to DFT's volumes"}, "values": {"band_gap_eV": 5.22, "gap_type": "direct", "valence_top_at": "Γ", "conduction_bottom_at": "Γ", "least_direct_gap_eV": 5.22, "band_gap_with_spin_orbit_eV": 5.04, "least_direct_gap_with_spin_orbit_eV": 5.04}, "ground_state": {"method": "r²SCAN+rVV10", "program": "dft", "energy_above_hull_meV_per_atom": 29, "band_gap_eV": 4.56, "band_gap_with_spin_orbit_eV": 4.4, "magnetic_order": "none"}, "notes_on_the_results": {"on_the_method": {"known_error": "In our tests on ten ionic halides to which it gave 4 to 6 eV, HSE06 was 1.1 to 2.6 eV narrower than the measured band gap."}}, "run_times": {"this_property": ["HSE06 single point with band energies (6 atoms, 36 k-points, bands at 3 k-points): 15 s on 16 vCPUs (Intel Xeon).", "HSE06 single point (6 atoms, 36 k-points): 12 s on 16 vCPUs (Intel Xeon).", "HSE06+SOC single point (6 atoms, 36 k-points): 15 min on 16 vCPUs (Intel Xeon).", "Together these used 4.1 vCPU-hours."]}}